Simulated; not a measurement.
{"formula": "Ba2Rh2Ga", "space_group": "R-3m", "property": "Bader charges", "method": {"name": "r²SCAN+rVV10, with Bader's analysis of the density", "program": "our DFT code", "known_error": "In our tests on over 100 crystals, our DFT code's and VASP's mean charges of an element differed by 0.01 e in the median, and by about 0.3 e at most, in perchlorates, where our DFT code's match a calculation with all the electrons."}, "notes": ["A Bader charge is not an oxidation state: in a salt it's usually smaller, and in an alloy it also counts how the atoms share the space.", "Our own script averages the atoms' charges, and gives any maximum of the density on a bond between two like atoms of a non-metal or metalloid to those atoms.", "Electrons between the atoms, as in an electride, count as an atom's unless the density has a maximum there."], "caution": "The crystal's structure or ground state is in some doubt; see the notes after the results.", "values": {"mean_charges_e": {"Ba": 0.81, "Rh": -0.86, "Ga": 0.1}, "mean_basin_volumes_Å3": {"Ba": 46.0, "Rh": 22.8, "Ga": 17.8}}, "structure": {"cell": {"a": 4.359, "c": 28.316}, "sites": [["Ba", "6c", 0, 0, 0.4223], ["Rh", "6c", 0, 0, 0.3143], ["Ga", "3a", 0, 0, 0]], "relaxed_in": "r²SCAN+rVV10", "starting_structure": "a calculated one from the Alexandria database"}, "ground_state": {"method": "r²SCAN+rVV10", "program": "our DFT code", "energy_above_hull_meV_per_atom": 16, "magnetic_order": "ferromagnetic", "kind_of_order_is_decided_in_this_method": false}, "notes_on_the_results": {"notes": ["The remaining notes are on the crystal's structure and ground state.", "The magnetic order is undecided, since a rougher run with opposed spins, which are slight within the atomic spheres, ended near or below parallel spins and wasn't followed up. DFT often gives a metal weak moments that the real one lacks, so this one's may not be real."]}, "run_times": {"this_property": ["Our DFT code, r²SCAN+rVV10 single point with Bader charges, 2 runs (5 atoms, 722 k-points, spin-polarised): 29 to 36 s each on 16 vCPUs (AMD EPYC)."]}}